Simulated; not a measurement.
{"formula": "Ta6VPt", "space_group": "Pm-3", "property": "surface energy and work function", "of": {"face": "(1 0 0)", "terminations": ["Ta, with Ta2V at 1.28 Å beneath it as cut", "Ta2Pt, with Ta at 1.30 Å beneath it as cut"]}, "method": {"name": "r²SCAN on a slab", "program": "dft", "known_error": "In our r²SCAN tests on four faces of Fe and Ni, work functions were 0.25 to 1.0 eV too low, and Fe's mean surface energy matched measurement; other magnets' are untested."}, "notes": ["The slab was started in the crystal's magnetic order, and no other was tried at the face.", "The surface stress is rough: in our test on one face of a metal, it went from 0.8 to 1.9 N/m with the mesh and the thickness.", "The moments are sizes, for each element's outermost atoms, however deep those lie. Each is within a sphere whose radius is about 0.4 of its atom's shortest bond, so a change in that bond at the face changes the value by that alone.", "The cut breaks 33.8 Ta–Ta (2.60 to 3.16 Å), 15.0 Ta–Pt (2.89 Å) and 7.5 Ta–V (2.88 Å) bonds per nm², for the two new faces together.", "The slab's two sides differ, so its energy and stress are their means, and any pair of numbers is in the order of the terminations.", "The slab is bare and stoichiometric. A learned potential (PET-OMat) chose its cut and starting positions, from which r²SCAN relaxed it, with its middle held. A reconstruction may have been missed, and no other thickness was tried.", "The values leave out spin–orbit coupling.", "The remaining notes are on the crystal's structure and ground state.", "r²SCAN can give a metal moments that are too large, or that the real one lacks, and can choose the wrong order."], "caution": "Some of these results are doubtful; see the notes after them.", "structure": {"cell": {"a": 5.163}, "sites": [["Ta", "6f", 0.2486, 0, 0.5], ["V", "1a", 0, 0, 0], ["Pt", "1b", 0.5, 0.5, 0.5]], "relaxed_in": "r²SCAN", "starting_structure": "a calculated one from the Alexandria database", "slab": {"atoms": 16, "thickness_A": 10.3, "surface_cell": {"a": 5.16, "b": 5.16, "gamma": 90.0}}}, "values": {"mean_surface_energy_J_per_m2": 2.83, "work_function_eV": [3.93, 4.62], "mean_tensile_surface_stress_averaged_over_directions_N_per_m": 2.5, "outer_atoms_move_out_from_slab_middle_A": [{"Ta": -0.08}, {"Ta": -0.19, "Pt": -0.16}], "moment_within_spheres_of_topmost_atoms_μB": [{"V": 1.74}, {"V": 0.15}], "their_moment_within_spheres_in_the_crystal_μB": [{"V": 0.94}, {"V": 0.94}]}, "ground_state": {"method": "r²SCAN", "program": "dft", "energy_above_hull_meV_per_atom": 16, "magnetic_order": "antiferromagnetic", "kind_of_order_is_decided_in_this_method": false}, "notes_on_the_results": {"notes": ["Those differ slightly, which adds to the error of any difference between the runs, and can by itself fail a check.", "Another cut of this face, which the learned potential puts about as low or lower, wasn't calculated to the end or failed a check.", "The remaining notes are on the crystal's structure and ground state.", "The magnetic order is undecided, since the lowest states are too close to rank with confidence."]}, "run_times": {"this_property": ["The learned potential PET-OMat, first guess at the structure, which DFT may not use (16 atoms): 12 s on 4 vCPUs (Intel Xeon).", "The learned potential PET-OMat, screening and relaxations of candidate slabs, 3 runs (at most 96 atoms): from 43 s (1 face) to 2.1 min (7 faces) on 16 vCPUs, summing to 3.7 min.", "r²SCAN relaxation in a fixed cell, 6 runs (spin-polarised, cell with vacuum): from 96 s (16 atoms, 49 k-points, 6 steps) to 17 min (48 atoms, 20 k-points, 7 steps) on 16 vCPUs (Intel Xeon), summing to 60 min.", "r²SCAN single point, 10 runs (spin-polarised): from 1.7 min (16 atoms, 847 k-points) to 23 min (64 atoms, 40 k-points, cell with vacuum) on 16 vCPUs (Intel Xeon), summing to 82 min.", "r²SCAN relaxation in a fixed cell, 2 runs (48 atoms, 20 k-points, spin-polarised, cell with vacuum, 5 steps): 2.6 to 3.1 h each on 16 vCPUs (Intel Xeon).", "r²SCAN single point (48 atoms, 48 k-points, spin-polarised, cell with vacuum): 92 min on 16 vCPUs (Intel Xeon).", "Together these used 154 vCPU-hours.", "These runs were for 7 cuts of its faces together."]}}